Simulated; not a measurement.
{"formula": "Hg2InCl", "space_group": "Cmcm", "property": "phonon spectrum", "method": {"name": "harmonic phonons by finite displacements in r²SCAN+rVV10", "program": "Our DFT code for the forces and phonopy 4.13 for the interpolation, with our own scripts for the force constants and sums", "known_error": "In our tests of r²SCAN, 11 of 136 crystals with a measured structure had an imaginary mode, and in 7 crystals whose lowest mode was at 20i to 73i cm⁻¹, VASP's lay within 9 cm⁻¹ of it."}, "notes": ["The force constants are from frozen waves at 6 distinct wavevectors, on a superlattice that is at least 8 Å across. The softest waves were calculated again with more k-points.", "The electrons are smeared by 0.15 eV, which weakens any anomaly that comes from the Fermi surface.", "The zone's boundary is listed only where a wave doubles the cell.", "In a metal an imaginary mode can depend on the functional: in our test on a compound without moments, one of about 70i cm⁻¹ in r²SCAN was a real 75 in PBEsol.", "The k-points can move a metal's low modes far: in our tests a denser mesh raised one by half in one metal, and made a large imaginary one real in another.", "The dispersion's lines are in the reciprocal axes of the conventional cell, and run from Γ up to the wave that doubles the primitive cell. A point with * is interpolated, which is least sure for the lowest branches, and can make a real mode imaginary. On a superlattice under 10 Å across, a low mode with * can be off by half or more, as one was in our test of HfVGe.", "A negative frequency is an imaginary one.", "Wavevectors q are in the reciprocal axes of the conventional cell. After ≡ comes the shortest equivalent one.", "The values leave out spin–orbit coupling."], "caution": "Some of these results are doubtful; see the notes after them.", "values": {"has_imaginary_modes": true, "most_imaginary_frequency_cm-1": -35, "most_imaginary_at": "q = (1/2, 1/2, 1/2)", "highest_frequency_cm-1": 144, "optical_frequencies_at_gamma_cm-1": [12, 13, 18, 19, 21, 21, 28, 30, 47, 47, 48, 54, 74, 80, 81, 86, 92, 100, 103, 134, 139], "frequencies_at_zone_boundary_cm-1": {"q = (1/2, 1/2, 1/2)": [-35, -35, -10, -10, 18, 18, 23, 23, 25, 25, 44, 44, 54, 54, 58, 58, 88, 88, 94, 94, 95, 95, 131, 131], "q = (1, 0, 0) ≡ (0, 1, 0)": [-7, 3, 9, 10, 20, 22, 22, 23, 23, 27, 31, 33, 46, 53, 58, 75, 80, 81, 86, 87, 99, 103, 137, 144], "q = (1, 0, 1/2) ≡ (0, 1, 1/2)": [19, 19, 33, 33, 34, 34, 47, 47, 48, 48, 55, 55, 61, 61, 67, 67, 88, 88, 107, 107, 108, 108, 133, 133], "q = (1/2, 1/2, 0)": [19, 23, 30, 31, 31, 34, 46, 49, 50, 54, 55, 56, 59, 61, 65, 67, 88, 89, 108, 109, 114, 115, 132, 134], "q = (0, 0, 1/2)": [21, 21, 31, 31, 33, 33, 47, 47, 49, 49, 55, 55, 60, 60, 66, 66, 88, 88, 108, 108, 108, 108, 132, 132]}, "dispersion_cm-1": {"(ζ, 0, 0)": {"ζ = 0": [0, 0, 0, 12, 13, 18, 19, 21, 21, 28, 30, 47, 47, 48, 54, 74, 80, 81, 86, 92, 100, 103, 134, 139], "ζ = 1/4*": [11, 21, 23, 25, 27, 28, 29, 31, 33, 42, 45, 55, 71, 72, 72, 75, 78, 81, 83, 91, 108, 113, 132, 133], "ζ = 1/2*": [19, 24, 30, 31, 31, 35, 45, 49, 50, 54, 55, 56, 59, 62, 65, 67, 88, 90, 108, 109, 114, 115, 132, 135], "ζ = 3/4*": [19, 19, 22, 24, 25, 27, 31, 32, 35, 42, 48, 51, 70, 72, 72, 77, 78, 81, 83, 89, 109, 113, 134, 137], "ζ = 1": [-7, 3, 9, 10, 20, 22, 22, 23, 23, 27, 31, 33, 46, 53, 58, 75, 80, 81, 86, 87, 99, 103, 137, 144]}, "(0, ζ, 0)": {"ζ = 0": [0, 0, 0, 12, 13, 18, 19, 21, 21, 28, 30, 47, 47, 48, 54, 74, 80, 81, 86, 92, 100, 103, 134, 139], "ζ = 1/4*": [-3, 0, 8, 12, 13, 19, 19, 21, 22, 28, 31, 43, 47, 52, 54, 74, 80, 81, 86, 91, 99, 103, 135, 139], "ζ = 1/2*": [-5, 1, 11, 11, 15, 19, 20, 22, 22, 28, 31, 39, 46, 54, 55, 75, 80, 81, 86, 89, 99, 103, 136, 141], "ζ = 3/4*": [-7, 2, 10, 10, 20, 20, 21, 22, 23, 27, 31, 35, 46, 53, 57, 75, 80, 81, 86, 88, 99, 103, 137, 143], "ζ = 1": [-7, 3, 9, 10, 20, 22, 22, 23, 23, 27, 31, 33, 46, 53, 58, 75, 80, 81, 86, 87, 99, 103, 137, 144]}, "(0, 0, ζ)": {"ζ = 0": [0, 0, 0, 12, 13, 18, 19, 21, 21, 28, 30, 47, 47, 48, 54, 74, 80, 81, 86, 92, 100, 103, 134, 139], "ζ = 1/8*": [-8, 13, 18, 19, 19, 19, 21, 25, 30, 32, 34, 48, 55, 59, 62, 73, 79, 79, 85, 91, 102, 105, 133, 137], "ζ = 1/4*": [8, 21, 23, 23, 27, 29, 31, 31, 35, 42, 44, 52, 67, 71, 73, 74, 80, 80, 81, 91, 107, 109, 132, 133], "ζ = 3/8*": [17, 21, 27, 31, 32, 34, 38, 38, 42, 52, 53, 57, 59, 65, 68, 75, 83, 88, 97, 101, 110, 111, 131, 132], "ζ = 1/2": [21, 21, 31, 31, 33, 33, 47, 47, 49, 49, 55, 55, 60, 60, 66, 66, 88, 88, 108, 108, 108, 108, 132, 132]}}, "density_of_states": {"bin_width_cm-1": 10, "percent_of_modes": [2, 7, 14, 11, 9, 8, 7, 10, 10, 5, 5, 3, 0, 8, 0], "percent_imaginary": 2.3}, "mean_frequency_cm-1": null, "zero_point_energy_meV_per_atom": null, "vibrational_entropy_J_per_K_mol_atoms": null, "isochoric_heat_capacity_J_per_K_mol_atoms": null}, "structure": {"cell": {"a": 4.189, "b": 23.169, "c": 4.405}, "sites": [["Hg", "4c", 0, 0.0605, 0.25], ["Hg", "4c", 0, 0.4408, 0.25], ["In", "4c", 0, 0.8255, 0.25], ["Cl", "4c", 0, 0.7045, 0.25]], "relaxed_in": "r²SCAN+rVV10", "starting_structure": "a calculated one from the Alexandria database"}, "ground_state": {"method": "r²SCAN+rVV10", "program": "our DFT code", "energy_above_hull_meV_per_atom": 27, "magnetic_order": "none"}, "notes_on_the_results": {"notes": ["There are imaginary modes at 2 of the 6 wavevectors that were calculated. The lowest calculated mode is 35i cm⁻¹ at q = (1/2, 1/2, 1/2). It has 96% of its kinetic energy on Cl. Cl moves furthest. So the crystal, as calculated, would distort at 0 K, unless zero-point motion prevents it. Heat can make such a structure stable, which harmonic phonons can't show.", "The sums over the modes don't count as values, since they need every mode to be real. With every imaginary mode, which is 2.3% of all, taken as a real one of the same size, the sums over the zone give a mean frequency of 61 cm⁻¹, a zero-point energy of 11.4 meV per atom, and at 298 K an entropy of 60.9 and a heat capacity of 24.7 J/(K·mol of atoms). The lowest gap in the spectrum runs from 118 to 129 cm⁻¹."]}, "run_times": {"this_property": ["Our DFT code, r²SCAN+rVV10 single point, 54 runs: from 8 s (8 atoms, 480 k-points) to 3.5 min (16 atoms, 512 k-points) on 16 vCPUs, summing to 63 min.", "phonopy, phonon spectrum and thermal properties from given force constants (8 atoms): 2 s on 4 vCPUs (AMD EPYC).", "phonopy, phonon density of states from given force constants (8 atoms): 2 s on 4 vCPUs (AMD EPYC).", "phonopy, phonon dispersion from given force constants (8 atoms): 2 s on 4 vCPUs (AMD EPYC).", "Together these used 17 vCPU-hours."]}}